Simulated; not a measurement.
{"formula": "Cu2MgSiSeS3", "space_group": "Cm", "property": "surface energy and band edges", "of": {"face": "(0 0 1)", "terminations": ["half a plane of Cu, with 2 S at 1.21 Å beneath it as cut", "half a plane of Cu, with SeS at 1.35 Å beneath it as cut"]}, "method": {"name": "r²SCAN on a slab, with HSE06 for the band edges that are marked so", "program": "dft", "known_error": "In our tests on ten faces, ionisation energies were on average 0.4 eV off in HSE06 and 0.8 in r²SCAN, and up to 1.1 and 1.7 too low (MgO), and seven faces' affinities 0.3 and 0.4 eV off on average, and up to 0.9 and 1.2; the surface energy is untested."}, "notes": ["The cut leaves half of one plane on each side, and a face that ends in a whole plane can have very different values.", "The cut breaks 10.1 Cu–S (2.29 Å) and 3.4 Cu–Se (2.44 Å) bonds per nm², for the two new faces together.", "The slab's two sides differ, so its energy and stress are their means, and any pair of numbers is in the order of the terminations.", "The slab is bare and stoichiometric. A learned potential (PET-OMat) chose its cut and starting positions, from which r²SCAN relaxed it, with its middle held. A reconstruction may have been missed.", "The remaining notes are on the crystal's structure and ground state.", "r²SCAN puts Cu's and Ag's filled d levels too high, so such a compound's gap is typically 0.6 to 1.1 eV too narrow, and can close."], "caution": "Some of these results are doubtful; see the notes after them.", "structure": {"cell": {"a": 7.73, "b": 7.718, "c": 6.441, "beta": 126.28}, "sites": [["Cu", "4b", 0, 0.236, 0], ["Mg", "2a", 0.4921, 0, 0.4727], ["Si", "2a", 0.9837, 0, 0.4826], ["Se", "2a", 0.3494, 0, 0.746], ["S", "2a", 0.8867, 0, 0.7336], ["S", "4b", 0.3639, 0.2769, 0.234]], "relaxed_in": "r²SCAN", "starting_structure": "a calculated one from the Open Quantum Materials Database", "slab": {"atoms": 32, "thickness_A": 20.8, "surface_cell": {"a": 5.46, "b": 5.46, "gamma": 90.1}}}, "values": {"mean_surface_energy_J_per_m2": 0.41, "ionisation_energy_eV": [4.92, 4.99], "electron_affinity_eV": [3.03, 3.1], "ionisation_energy_hse06_eV": [5.55, 5.57], "electron_affinity_hse06_eV": [2.86, 2.88], "mean_tensile_surface_stress_averaged_over_directions_N_per_m": -0.1, "outer_atoms_move_out_from_slab_middle_A": [{"Cu": -0.97}, {"Cu": -1.1}]}, "ground_state": {"method": "r²SCAN", "program": "dft", "energy_above_hull_meV_per_atom": 15, "magnetic_order": "none"}, "notes_on_the_results": {"notes": ["Relaxing moves Cu atoms by up to 1.1 Å, so the values are of a face that has rearranged, and may no longer end as it was cut."]}, "run_times": {"this_property": ["The learned potential PET-OMat, first guess at the structure, which DFT may not use (8 atoms): 9 s on 4 vCPUs (AMD EPYC).", "The learned potential PET-OMat, screening and relaxations of candidate slabs, 3 runs (at most 128 atoms): from 76 s (1 face) to 4.8 min (14 faces) on 16 vCPUs (AMD EPYC), summing to 7.6 min.", "r²SCAN single point, 15 runs: from 15 s (24 atoms, 16 k-points, cell with vacuum) to 5.2 min (96 atoms, 30 k-points, cell with vacuum) on 16 vCPUs (AMD EPYC), summing to 18 min.", "r²SCAN single point, 8 runs: from 11 s (8 atoms, 80 k-points) to 51 s (32 atoms, 6 k-points, cell with vacuum) on 4 vCPUs (AMD EPYC), summing to 3.4 min.", "r²SCAN relaxation in a fixed cell, 6 runs (cell with vacuum): from 22 s (24 atoms, 9 k-points, 5 steps) to 44 s (48 atoms, 6 k-points, 7 steps) on 16 vCPUs (AMD EPYC), summing to 3.0 min.", "r²SCAN single point with band energies, 3 runs (cell with vacuum): from 81 s (32 atoms, 16 k-points, bands at 38 k-points) to 1.7 min (48 atoms, 8 k-points, bands at 22 k-points) on 16 vCPUs (AMD EPYC), summing to 4.5 min.", "r²SCAN single point with band energies, 2 runs (8 atoms, bands at 1 k-point): 9 s (60 k-points) and 9 s (48 k-points) on 4 vCPUs (AMD EPYC).", "HSE06 single point with band energies (8 atoms, 60 k-points, bands at 3 k-points): 20 s on 16 vCPUs (AMD EPYC).", "HSE06 single point, 3 runs (cell with vacuum): from 6.8 min (24 atoms, 9 k-points) to 11 min (32 atoms, 6 k-points) on 16 vCPUs (AMD EPYC), summing to 28 min.", "Together these used 17 vCPU-hours.", "These runs were for 5 cuts of its faces together."]}}